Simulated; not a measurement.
{"formula": "NbCr2", "space_group": "Fd-3m", "property": "surface energy and work function", "of": {"face": "(1 1 1)", "termination": "half a plane of Cr, with Nb at 0.50 Å beneath it as cut"}, "method": {"name": "r²SCAN on a slab", "program": "dft", "known_error": "In our r²SCAN tests, work functions were 0.2 eV too low on average and up to 0.7 (37 faces of 16 crystals), and five elements' mean surface energies within 21% of measurement; compounds' are untested."}, "notes": ["The slab has no spin, so any moment that Cr would take up at the face is left out.", "The surface stress is rough: in our test on one face of a metal, it went from 0.8 to 1.9 N/m with the mesh and the thickness.", "The cut leaves half of one plane on each side, and a face that ends in a whole plane can have very different values.", "The cut breaks 43.5 Nb–Cr (2.87 Å), 14.5 Cr–Cr (2.44 Å) and 14.5 Nb–Nb (2.99 Å) bonds per nm², for the two new faces together.", "The slab is bare and stoichiometric. A learned potential (PET-OMat) chose its cut and starting positions, from which r²SCAN relaxed it. A reconstruction may have been missed, and no other thickness was tried.", "The remaining notes are on the crystal's structure and ground state.", "r²SCAN puts the magnetic metals Cr, Fe and Co too low in energy beside many of their compounds, so one that has been made can seem unstable, most of all where that element is among its competing phases."], "structure": {"origin_choice": 2, "cell": {"a": 6.914}, "sites": [["Nb", "8a", 0.125, 0.125, 0.125], ["Cr", "16d", 0.5, 0.5, 0.5]], "relaxed_in": "r²SCAN", "starting_structure": "a measured one from the Crystallography Open Database", "slab": {"atoms": 48, "thickness_A": 16.0, "surface_cell": {"a": 4.89, "b": 8.47, "gamma": 90.0}}}, "values": {"surface_energy_J_per_m2": 3.4, "work_function_eV": 3.27, "tensile_surface_stress_averaged_over_directions_N_per_m": 3.1, "outer_atoms_move_out_from_slab_middle_A": {"Cr": -0.34}}, "ground_state": {"method": "r²SCAN", "program": "dft", "energy_above_hull_meV_per_atom": 151, "magnetic_order": "none"}, "notes_on_the_results": {"notes": ["Another cut of this face gives 3.46 J/m², as the mean of its two sides."]}, "run_times": {"this_property": ["The learned potential PET-OMat, first guess at the structure, which DFT may not use (6 atoms): 11 s on 4 vCPUs (Intel Xeon).", "The learned potential PET-OMat, screening and relaxations of candidate slabs, 4 runs (at most 112 atoms): from 42 s (1 face) to 2.9 min (7 faces) on 16 vCPUs (AMD EPYC), summing to 5.7 min.", "r²SCAN relaxation in a fixed cell, 7 runs (cell with vacuum): from 1.8 min (24 atoms, 64 k-points, 6 steps) to 36 min (60 atoms, 24 k-points, 8 steps) on 16 vCPUs, summing to 96 min.", "r²SCAN single point, 10 runs: from 41 s (24 atoms, 144 k-points, cell with vacuum) to 8.2 min (60 atoms, 48 k-points, cell with vacuum) on 16 vCPUs, summing to 26 min.", "r²SCAN single point, 3 runs (6 atoms): from 59 s (2,736 k-points) to 3.5 min (2,592 k-points) on 4 vCPUs, summing to 5.7 min.", "Together these used 35 vCPU-hours.", "These runs were for 7 cuts of its faces together."]}}